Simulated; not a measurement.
{"formula": "Ta3SeBr6Cl", "space_group": "P3m1", "property": "relaxed structure and formation energy", "method": {"name": "r²SCAN+rVV10", "program": "dft", "known_error": "On layered crystals in our tests, it missed measured formation enthalpies by 0.08 eV per atom and volumes by 1.9% on average. Its competing phases and elements may have used any of our builds. Put on one zero, their energies agreed within 0.13 meV per atom in nine of ten, but about one magnetic run in fifty ended in another state."}, "notes": ["A learned potential took the relaxation's first steps, and DFT finished it. No distortion of lower symmetry was looked for, except any that an order of spins or orbitals brings, so the crystal may be unstable against one.", "The values with spin–orbit coupling rest on a further run, with no atom moved. All the others leave it out.", "The hull is built from a list of measured and predicted phases of these elements, in the same method. Most of those were relaxed by a learned potential and then loosely by DFT, which in a few left the potential's cell as it was.", "In our tests the cohesive energies of 22 transition metals missed by 0.4 eV per atom on average, and a compound carries its elements' errors in proportion.", "A label such as Br1 counts that element's sites, in the structure's order.", "The formation energy is relative to bcc Ta, trigonal Se, solid Br₂ and Cl₂ molecules.", "Our list of phases has no other structure of this formula, so none was compared."], "caution": "Some of these results are doubtful; see the notes after them.", "structure": {"cell": {"a": 7.043, "c": 6.476}, "sites": [["Ta", "3d", 0.1357, 0.8643, 0], ["Se", "1a", 0, 0, 0.2918], ["Br", "3d", 0.5018, 0.4982, 0.2216], ["Br", "3d", 0.83, 0.17, 0.7375], ["Cl", "1b", "1/3", "2/3", 0.8077]], "relaxed_in": "r²SCAN+rVV10", "before_relaxation": {"source": "a calculated one, made by putting other elements into a structure from the Materials Project or the Crystallography Open Database and relaxing it with the learned potential PET-OMat", "space_group": "P3m1", "cell": {"a": 7.131, "c": 7.241}, "sites": [["Ta", "3d", 0.1362, 0.8638, 0], ["Se", "1a", 0, 0, 0.2619], ["Br", "3d", 0.5013, 0.4987, 0.1969], ["Br", "3d", 0.8329, 0.1671, 0.7614], ["Cl", "1b", "1/3", "2/3", 0.829]]}}, "values": {"formation_energy_eV_per_atom": -1.109, "energy_above_hull_meV_per_atom": 10, "cohesive_energy_eV_per_atom": 4.56, "band_gap_eV": 0.95, "gap_is_direct": true, "least_direct_gap_eV": 0.95, "density_g_per_cm3": 6.78, "volume_Å3_per_atom": 25.29, "magnetic_order": "none", "formation_energy_with_spin_orbit_eV_per_atom": -1.104, "band_gap_with_spin_orbit_eV": 0.96, "least_direct_gap_with_spin_orbit_eV": 0.96, "dimensions_of_bonding": 2, "is_polar": true, "nearest_neighbours_Å": {"Ta–Se": 2.51, "Ta–Br": 2.55, "Ta–Cl": 2.71}, "neighbours": {"Ta": "1 Se at 2.51 Å, 4 Br (2 at 2.55 and 2 at 2.67 Å), 1 Cl at 2.71 Å and 2 Ta at 2.87 Å [TaSeBr₄Cl octahedron, angles 78 to 110°]", "Se": "3 Ta at 2.51 Å", "Br1": "2 Ta at 2.67 Å (103° apart)", "Br2": "2 Ta at 2.55 Å (68° apart)", "Cl": "3 Ta at 2.71 Å"}, "lowest_mixture_of_other_formulas": [{"formula": "Ta3SeBr7", "space_group": "Cm", "share_of_atoms": 0.857, "formation_energy_eV_per_atom": -1.052, "structure_is_by_analogy": true}, {"formula": "Ta3SeCl7", "space_group": "P6_3mc", "share_of_atoms": 0.143, "formation_energy_eV_per_atom": -1.525, "structure_is_by_analogy": true}], "energy_above_that_mixture_meV_per_atom": 10}, "notes_on_the_results": {"notes": ["Through its 1 Se, 4 Br and 1 Cl, Ta shares edges with 4 Ta.", "The strongest bonds, judged by their lengths, form layers, and the shortest contact between those is Se–Br at 3.55 Å.", "No lower state came from starting with parallel or opposed spins.", "The band gap is direct, at M.", "At its size, the gap in r²SCAN+rVV10 is typically 20 to 40% too narrow, by our tests, and can be under half the real one."]}, "run_times": {"relaxation_and_ground_state": ["The learned potential PET-MAD, first guess at the structure, which DFT may not use (11 atoms): 16 s on 4 vCPUs (AMD EPYC).", "r²SCAN+rVV10 single point, 5 runs (11 atoms): from 10 s (48 k-points, spin-polarised, light settings) to 23 s (6×6×6 k-mesh) on 4 vCPUs, summing to 77 s.", "r²SCAN+rVV10 relaxation, 3 runs (11 atoms): from 4 s (80 k-points, 2 steps) to 16 s (4×4×4 k-mesh, 8 steps) on 16 vCPUs, summing to 27 s.", "r²SCAN+rVV10 single point with band energies (11 atoms, 5×5×5 k-mesh, bands at 76 k-points): 13 s on 16 vCPUs (Intel Xeon).", "r²SCAN+rVV10 single point with band energies (11 atoms, 5×5×5 k-mesh, bands at 18 k-points): 24 s on 4 vCPUs (Intel Xeon).", "r²SCAN+rVV10+SOC single point with band energies (11 atoms, 48 k-points, bands at 9 k-points): 6 s on 16 vCPUs (AMD EPYC).", "Together these used 20 vCPU-minutes."]}}